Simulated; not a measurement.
{"material": "amorphous La₅₆Al₄₄ oxynitride with 30% N", "nominal_atomic_percent": {"Al": 19.09, "La": 24.3, "N": 16.98, "O": 39.62}, "how_its_cells_were_made": "The learned potential PET-MAD-S 1.6 cooled 6 melts of about 99 atoms (starting temperature 3500 to 4100 K) at 78 to 90 K/ps, with its pressure corrected to DFT's, to 45% of their starting temperature, and then to 300 K in a few ps. VASP, in r²SCAN+rVV10 without spin, then relaxed each glass's atoms and volume at 0 K. Springs kept the hot anions from pairing. So fast a quench leaves more disorder than a real glass has, and the composition may really crystallise or unmix.", "cell": "Number 6 of 6. One cell's values scatter about the glass's.", "atoms_in_the_cell": {"Al": 19, "La": 24, "N": 17, "O": 39}, "structure": {"method": "A learned potential's quench, last relaxed in r²SCAN+rVV10 by our DFT code.", "cubic_cell_side_angstrom": 11.468, "positions_angstrom": {"Al": [[11.07, 4.33, 0.23], [7.35, 5.18, 11.12], [9.02, 2.83, 4.25], [2.64, 7.61, 7.11], [10.34, 5.55, 2.84], [5.93, 2.03, 10.71], [1.81, 4.89, 2.21], [3.32, 10.23, 10.58], [6.21, 10.73, 9.25], [4.49, 9.4, 6.78], [1.11, 5.19, 5.07], [5.68, 6.36, 6.69], [6.17, 1.78, 2.81], [9.96, 9.87, 6.43], [5.0, 4.68, 9.18], [10.36, 2.85, 6.4], [10.15, 5.56, 9.69], [1.69, 10.66, 2.01], [10.56, 10.91, 0.53]], "La": [[9.62, 11.2, 3.52], [4.46, 3.97, 0.88], [1.59, 4.5, 8.18], [8.76, 2.73, 0.98], [4.11, 1.49, 8.29], [7.42, 8.54, 4.31], [8.11, 7.53, 8.45], [7.55, 3.46, 8.06], [6.7, 10.7, 1.03], [6.94, 5.21, 3.51], [1.25, 0.28, 7.19], [3.95, 3.41, 5.3], [9.64, 5.86, 5.91], [1.84, 6.5, 11.17], [3.52, 11.02, 4.29], [0.39, 9.09, 9.6], [9.2, 0.29, 9.31], [1.54, 1.6, 10.92], [0.7, 8.43, 4.58], [0.68, 2.23, 2.87], [4.98, 7.68, 9.87], [9.07, 7.72, 0.82], [6.53, 0.34, 5.76], [3.77, 7.15, 3.7]], "N": [[6.26, 3.82, 10.32], [8.22, 9.55, 2.32], [5.16, 10.05, 10.6], [3.13, 1.13, 6.07], [9.2, 4.81, 11.14], [0.18, 5.57, 1.53], [4.53, 7.7, 7.4], [0.36, 4.9, 10.11], [2.32, 9.24, 3.12], [9.37, 4.02, 3.02], [0.11, 4.21, 6.32], [11.01, 2.55, 0.72], [11.38, 11.19, 2.13], [6.25, 5.68, 8.29], [2.07, 6.66, 5.67], [6.77, 1.03, 9.46], [2.06, 4.2, 3.87]], "O": [[6.01, 2.31, 6.61], [6.73, 4.89, 1.3], [3.95, 3.88, 7.98], [7.68, 9.75, 9.09], [9.26, 5.31, 8.18], [5.67, 0.21, 3.33], [10.73, 9.16, 0.2], [1.65, 7.2, 8.52], [6.31, 1.74, 1.03], [10.07, 7.35, 9.77], [11.21, 10.44, 5.31], [5.34, 9.61, 5.24], [9.76, 1.99, 7.79], [10.39, 1.85, 4.85], [8.47, 10.53, 5.74], [4.14, 2.08, 10.72], [3.14, 5.98, 1.74], [5.94, 7.26, 3.14], [8.98, 6.74, 3.04], [9.84, 8.14, 6.28], [2.35, 10.92, 0.39], [7.32, 6.8, 5.99], [10.6, 10.29, 7.99], [2.66, 9.41, 6.47], [2.18, 3.53, 1.11], [8.7, 3.57, 5.82], [7.19, 6.95, 10.78], [1.67, 2.14, 8.63], [5.32, 10.71, 7.67], [8.9, 0.17, 0.38], [7.83, 1.72, 3.54], [3.9, 5.53, 10.34], [2.37, 0.73, 2.75], [11.25, 11.43, 10.43], [11.29, 6.14, 4.23], [5.06, 5.5, 5.25], [2.54, 10.99, 9.14], [5.33, 3.22, 3.27], [2.79, 8.52, 10.61]]}}, "density": {"method": "The volume that VASP's r²SCAN+rVV10 gave after the learned potential's quench.", "known_error": "It was 4% from the measured density (root mean square) in 45 oxide glasses and dense films.", "g_per_cm3": 5.18}, "thermal_conductivity": {"method": "Calculated by the harmonic theory of Allen and Feldman, in r²SCAN+rVV10 without spin, by our plane-wave PAW DFT code. That relaxed the cell's atoms again at its volume, to 0.003 eV/Å, and found its force constants by perturbation theory, at 500 eV and Γ. They were interpolated to 4×4×4 wavevectors, with the long-ranged forces of the Born charges. A mode's diffusivity sums its couplings to the others by the heat flux, and we gave that sum's delta function a Gaussian's standard deviation of 1.1 meV, which is four spacings of the lower half of the modes. The modes have Bose–Einstein statistics, and the structure is frozen at every temperature. Anharmonicity, the long free paths of sound waves, any electrons' heat and a film's interfaces are left out.", "known_error": "It usually reads low, and it failed its check on films. For about 55 bulk oxide glasses at room temperature, it gave a median 0.8 of the measured value, and 0.65 to 1.1 for eight in ten. About a quarter of those were measured as diffusivities, which we multiplied by our own heat capacities. For 19 oxide and nitride films the median was 0.8 too, but that range was 0.5 to 1.6, and it predicted the changes between one laboratory's films no better than assuming none. In–Zn and In–Ga–Zn oxides read 0.45 to 0.75, and no oxide of Hf or Zr could be checked. Other temperatures are nearly unchecked, and the cold values can be much lower still, as Si₃N₄'s was at 100 K.", "at_300_k_w_per_m_k": 0.73, "along_x_y_and_z_at_300_k_w_per_m_k": [0.74, 0.706, 0.744], "by_temperature_w_per_m_k": {"100 K": 0.37, "150 K": 0.51, "200 K": 0.611, "250 K": 0.681, "300 K": 0.73, "400 K": 0.791, "500 K": 0.824, "600 K": 0.844}}, "dielectric_response": {"method": "Perturbation theory in r²SCAN+rVV10 by our DFT code, on a shifted 2×2×2 mesh, with the ions' part from the harmonic modes at Γ. One soft mode can dominate that part in a cell.", "known_error": "These weren't themselves checked against measurements. In 356 oxide cells both constants were a median 2% above those of a method in VASP, whose static constant erred by about 25% against measured oxides. That one was 1.6 to 1.8 times too high for five of nine films with much La or Zr, and only 0.4 to 0.6 of the four highest measured constants, those of Nb₂O₅, SrTa₂O₆, LaLuO₃ and a bismuth borate.", "electronic_dielectric_constant": 4.4, "static_dielectric_constant": 20.8, "mean_born_charges_e": {"Al": 2.51, "La": 4.0, "N": -2.86, "O": -2.44}}, "run_times": ["r²SCAN+rVV10 relaxation, perturbation theory with a field and Allen–Feldman sums in our DFT code (99 atoms): 578 s on 16 vCPUs (AMD EPYC)."]}